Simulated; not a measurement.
{"formula": "Ca3AlTi2Si3O14F", "space_group": "P-1", "property": "orbital make-up of the electronic states", "method": {"name": "r²SCAN, with Löwdin's projections of the states", "program": "our DFT code", "known_error": "In our tests on 61 crystals, our DFT code and VASP agreed within 0.05 eV on a centre and 1 point on a share nine times in ten, but another choice of orbitals often changes a share by 10 to 60% of itself, and typically moves a centre by 0.1 eV, or by 0.3 for an early metal's d and 0.7 for a metal's p."}, "notes": ["Our DFT code projects the states on free atoms' orbitals, made orthogonal by Löwdin's method, and our own script averages over energy, so counts and shares are approximate.", "A shell's centre is the mean energy of the middle 80% of its filled states, over all its element's atoms, and its marks are the means around their 10% and 90% points. Its count includes its share of the bonds, so a formally empty shell has one too.", "What a shell has below the lowest energy that is counted, as in the 2s bands of N, O and F, is left out, so its count can be short.", "Energies are from the valence-band top, and states are counted down to −12 eV. A shell may have gaps between its marks, so its centre is a mean and needn't be a level. Weight in a distant band can pull a mark far out, and the centre too.", "The shares of the highest filled and the lowest empty state are means over any states that are degenerate with them. Those within 0.3 eV can differ, since a flatter band nearby can outweigh that state.", "The rest of the states lies in shells that aren't named, such as most elements' outer s, or in no orbital, as between the atoms. Most metals' empty p shells aren't projected on, so their neighbours' counts and shares take in part of that weight.", "The empty d shell of Ca is projected on for the shares, and not for the counts.", "The d shell of Ca is wide enough to take in part of the neighbours' states, so its weight in the filled states can be too high.", "The remaining notes are on the crystal's structure and ground state.", "In a wide-gap oxide of Ti, V, Nb, Ta, Mo or W, the gap in r²SCAN is typically 0 to 15% below the measured edge of absorption, by our tests."], "values": {"filled_shells": {"Al 3p": {"electrons_per_atom": 0.6, "centre_eV": -4.79, "lower_mark_eV": -6.7, "upper_mark_eV": -2.0}, "Ti 3d": {"electrons_per_atom": 1.9, "centre_eV": -3.01, "lower_mark_eV": -4.8, "upper_mark_eV": -1.0}, "Si 3p": {"electrons_per_atom": 0.9, "centre_eV": -3.94, "lower_mark_eV": -4.8, "upper_mark_eV": -2.0}, "O 2p": {"electrons_per_atom": 5.1, "centre_eV": -2.23, "lower_mark_eV": -4.9, "upper_mark_eV": -0.4}, "F 2p": {"electrons_per_atom": 5.7, "centre_eV": -5.18, "lower_mark_eV": -7.2, "upper_mark_eV": -3.0}}, "shares_within_0.3_eV_of_the_valence_band_top_percent": {"O 2p": 95, "Ti 3d": 2, "Ca 3d": 1, "the rest": 2}, "shares_within_0.3_eV_of_the_conduction_band_bottom_percent": {"Ti 3d": 88, "O 2p": 8, "Si 3p": 1, "Ca 3d": 1, "the rest": 2}, "shares_of_the_highest_filled_state_percent": {"O 2p": 95, "Ti 3d": 3, "Ca 3d": 1, "the rest": 2}, "shares_of_the_lowest_empty_state_percent": {"Ti 3d": 89, "O 2p": 6, "Ca 3d": 1, "Si 3p": 1, "the rest": 3}}, "structure": {"cell": {"a": 5.408, "b": 7.008, "c": 14.816, "alpha": 83.62, "beta": 87.16, "gamma": 75.75}, "sites": [["Ca", "2i", 0.1076, 0.4753, 0.7801], ["Ca", "2i", 0.226, 0.1923, 0.5578], ["Ca", "2i", 0.4466, 0.1376, 0.1091], ["Al", "1a", 0, 0, 0], ["Al", "1c", 0, 0.5, 0], ["Ti", "2i", 0.3336, 0.1652, 0.3322], ["Ti", "2i", 0.3337, 0.665, 0.3307], ["Si", "2i", 0.0885, 0.9796, 0.7778], ["Si", "2i", 0.2414, 0.6904, 0.5606], ["Si", "2i", 0.4216, 0.6439, 0.1008], ["O", "2i", 0.0186, 0.181, 0.7073], ["O", "2i", 0.0377, 0.1686, 0.4159], ["O", "2i", 0.1192, 0.0338, 0.8801], ["O", "2i", 0.1214, 0.1525, 0.2248], ["O", "2i", 0.2096, 0.6303, 0.4594], ["O", "2i", 0.2105, 0.5112, 0.0984], ["O", "2i", 0.2371, 0.438, 0.3086], ["O", "2i", 0.2903, 0.483, 0.9228], ["O", "2i", 0.3146, 0.4893, 0.631], ["O", "2i", 0.3367, 0.853, 0.0347], ["O", "2i", 0.3681, 0.84, 0.7532], ["O", "2i", 0.4297, 0.8912, 0.3542], ["O", "2i", 0.452, 0.8223, 0.5624], ["O", "2i", 0.453, 0.6993, 0.2037], ["F", "2i", 0.0863, 0.2276, 0.0239]], "relaxed_in": "r²SCAN", "starting_structure": "a calculated one from the Materials Project"}, "ground_state": {"method": "r²SCAN", "program": "our DFT code", "energy_above_hull_meV_per_atom": 4, "magnetic_order": "none"}, "run_times": {"this_property": ["Our DFT code, r²SCAN single point with density of states, 2 runs (48 atoms, 60 k-points, 352-point k-mesh for the density of states): 2.7 to 2.8 min each on 16 vCPUs (AMD EPYC).", "Of these, the runs added for the analysis of the shells (methods run: r²SCAN) used 45 vCPU-minutes.", "Of these, the runs added for the analysis of the band edges (methods run: r²SCAN) used 43 vCPU-minutes.", "A calculation may also rest on runs that weren't added for it."]}}